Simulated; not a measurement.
{"formula": "Rh2AgZn3", "space_group": "Cmmm", "property": "Bader charges", "method": {"name": "r²SCAN, with Bader's analysis of the density", "program": "our DFT code", "known_error": "In our tests on over 100 crystals, our DFT code's and VASP's mean charges of an element differed by 0.01 e in the median, and by about 0.3 e at most, in perchlorates, where our DFT code's match a calculation with all the electrons."}, "notes": ["A Bader charge is not an oxidation state: in a salt it's usually smaller, and in an alloy it also counts how the atoms share the space.", "Our own script averages the atoms' charges, and gives any maximum of the density on a bond between two like atoms of a non-metal or metalloid to those atoms.", "Electrons between the atoms, as in an electride, count as an atom's unless the density has a maximum there."], "values": {"mean_charges_e": {"Rh": -0.55, "Ag": -0.16, "Zn": 0.42}, "mean_basin_volumes_Å3": {"Rh": 16.9, "Ag": 16.1, "Zn": 11.1}}, "structure": {"cell": {"a": 4.226, "b": 12.736, "c": 3.096}, "sites": [["Rh", "4i", 0, 0.3398, 0], ["Ag", "2a", 0, 0, 0], ["Zn", "2c", 0.5, 0, 0.5], ["Zn", "4j", 0, 0.1771, 0.5]], "relaxed_in": "r²SCAN", "starting_structure": "a calculated one from the Alexandria database"}, "ground_state": {"method": "r²SCAN", "program": "our DFT code", "energy_above_hull_meV_per_atom": 0, "magnetic_order": "none"}, "run_times": {"this_property": ["Our DFT code, r²SCAN single point with Bader charges (6 atoms, 1,080 k-points): 27 s on 4 vCPUs (AMD EPYC)."]}}